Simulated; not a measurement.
{"formula": "Ca5Cu2Sn", "space_group": "I4/mcm", "property": "relaxed structure and formation energy", "method": {"name": "r²SCAN", "program": "dft", "known_error": "On alloys and other crystals with few anions or none in our tests, it missed measured formation enthalpies by 0.05 eV per atom and volumes by 1.5% on average. Its competing phases and elements may have used any of our builds. Put on one zero, their energies agreed within 0.13 meV per atom in nine of ten, but about one magnetic run in fifty ended in another state."}, "notes": ["A learned potential took the relaxation's first steps, and DFT finished it. No distortion of lower symmetry was looked for, except any that an order of spins or orbitals brings, so the crystal may be unstable against one.", "The values with spin–orbit coupling rest on a further run, with no atom moved. All the others leave it out.", "The hull is built from a list of measured and predicted phases of these elements, in the same method. Most of those were relaxed by a learned potential and then loosely by DFT, which in a few left the potential's cell as it was.", "In our tests the cohesive energies of 22 transition metals missed by 0.4 eV per atom on average, and a compound carries its elements' errors in proportion.", "The states at the Fermi level are averaged over about 0.1 eV.", "A label such as Ca1 counts that element's sites, in the structure's order.", "The formation energy is relative to fcc Ca, fcc Cu and grey Sn.", "Our list of phases has no other structure of this formula, so none was compared.", "r²SCAN puts grey tin, the reference for Sn, about 0.1 eV per atom too far below white tin, the metal (against the real difference in Mehl et al., arXiv:2010.07168). So a metal's formation energy can be about 0.1 eV too high for each Sn atom, as our fit to measured intermetallics also finds, with a wide scatter. That changes its energy above the hull only where elemental Sn is a competing phase."], "structure": {"cell": {"a": 7.818, "c": 14.903}, "sites": [["Ca", "4c", 0, 0, 0], ["Ca", "16l", 0.1771, 0.6771, 0.1393], ["Cu", "8h", 0.3929, 0.8929, 0], ["Sn", "4a", 0, 0, 0.25]], "relaxed_in": "r²SCAN", "before_relaxation": {"source": "a calculated one from the Alexandria database", "space_group": "I4/mcm", "cell": {"a": 7.859, "c": 14.885}, "sites": [["Ca", "4c", 0, 0, 0], ["Ca", "16l", 0.1744, 0.6744, 0.1397], ["Cu", "8h", 0.3893, 0.8893, 0], ["Sn", "4a", 0, 0, 0.25]]}}, "values": {"formation_energy_eV_per_atom": -0.326, "energy_above_hull_meV_per_atom": 20, "cohesive_energy_eV_per_atom": 3.01, "band_gap_eV": 0.0, "states_at_fermi_level_per_eV_per_atom": 0.41, "unenhanced_sommerfeld_coefficient_mJ_per_K2_per_mol_of_atoms": 0.97, "density_g_per_cm3": 3.25, "volume_Å3_per_atom": 28.47, "magnetic_order": "none", "formation_energy_with_spin_orbit_eV_per_atom": -0.327, "band_gap_with_spin_orbit_eV": 0.0, "states_at_fermi_level_with_spin_orbit_per_eV_per_atom": 0.41, "dimensions_of_bonding": 3, "is_polar": false, "nearest_neighbours_Å": {"Cu–Cu": 2.37, "Ca–Cu": 3.09, "Ca–Sn": 3.32}, "neighbours": {"Ca1": "4 Cu at 3.18 Å, 8 Ca at 3.55 Å and 2 Sn at 3.73 Å", "Ca2": "3 Cu (2 at 3.09 and 1 at 3.16 Å), 2 Sn at 3.32 Å and 4 Ca (2 at 3.55, 1 at 3.67 and 1 at 3.92 Å)", "Cu": "1 Cu at 2.37 Å and 8 Ca (4 at 3.09, 2 at 3.16 and 2 at 3.18 Å)", "Sn": "10 Ca (8 at 3.32 and 2 at 3.73 Å)"}, "lowest_mixture_of_other_formulas": [{"formula": "Ca2Cu", "space_group": "Pnma", "share_of_atoms": 0.375, "formation_energy_eV_per_atom": -0.084, "structure_is_from": "the Materials Project"}, {"formula": "Ca2Sn", "space_group": "Pnma", "share_of_atoms": 0.375, "formation_energy_eV_per_atom": -0.766, "structure_is_from": "the Materials Project"}, {"formula": "CaCu", "space_group": "P2_1/m", "share_of_atoms": 0.25, "formation_energy_eV_per_atom": -0.108, "structure_is_from": "the Materials Project"}], "energy_above_that_mixture_meV_per_atom": 20}, "notes_on_the_results": {"notes": ["The relaxed crystal is itself among the listed phases, one from Alexandria.", "No moments survive from a start with parallel spins."]}, "run_times": {"relaxation_and_ground_state": ["The learned potential PET-MAD, first guess at the structure, which DFT may not use (16 atoms): 10 s on 4 vCPUs (AMD EPYC).", "r²SCAN single point, 4 runs (16 atoms): from 19 s (75 k-points, light settings) to 51 s (3×3×3 k-mesh, spin-polarised) on 4 vCPUs (Intel Xeon), summing to 2.3 min.", "r²SCAN relaxation (16 atoms, 5×5×5 k-mesh, 5 steps): 25 s on 16 vCPUs (Intel Xeon).", "r²SCAN single point with band energies (16 atoms, 5×5×5 k-mesh, bands at 61 k-points): 17 s on 16 vCPUs (AMD EPYC).", "r²SCAN single point with density of states (16 atoms, 75 k-points, 600-point k-mesh for the density of states): 13 s on 16 vCPUs (AMD EPYC).", "r²SCAN+SOC single point with density of states (16 atoms, 75 k-points, 600-point k-mesh for the density of states): 55 s on 16 vCPUs (AMD EPYC).", "Together these used 39 vCPU-minutes."]}}